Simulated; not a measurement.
{"formula": "Zn3BeS4", "space_group": "I-42m", "property": "barrier to an ion's migration", "of": {"ion": "Zn", "charge": 2, "mechanism": "interstitial", "path": "the easiest that leads in all three directions"}, "method": {"name": "r²SCAN in a supercell, on paths from nudged elastic bands in the learned potential PET-MAD", "program": "The DFT code, with UPET 0.3.1 and ASE 3.30 for the paths", "known_error": "For insulators' own interstitials we have compared only four barriers with measurements, and plain r²SCAN was 0.2 to 0.4 eV too low for F in three fluorites, and 0.06 for Ag in AgBr."}, "notes": ["The barrier is the least energy, above the lowest form of one isolated interstitial, at which the hops that were found join into one network in three directions. The energy to make the interstitial, its binding to other defects, and zero-point motion are left out.", "The supercell has 64 atoms and repeats every 10.5 Å, with the crystal's lattice held. The interstitial is made by adding Zn²⁺, against a uniform background charge, so no polaron goes with it.", "The potential's own figures and the hops' lengths come from structures that the learned potential PET-MAD relaxed and DFT didn't. The potential was trained on r²SCAN, and has no notion of charge.", "The limiting hop is that of DFT's path, and needn't be the one that sets the potential's own barrier.", "Within one search, any second potential only recalculates the energies, with no atom moved, and its figures aren't given here.", "The search follows a limited number of forms and hops, and can miss a lower path.", "Fixed settings of the search for hops, unless a run says otherwise: BFGS relaxes the defect's forms to 0.015 eV/Å or for 150 steps, whichever comes first. Each hop is first relaxed halfway along, in up to 5 of the roomiest ways past the atoms in between. Only hops that may bear on a barrier, and a few more, get a band, by one of those ways. Another way gets one only if its middle lies below that band's top, so a lower way can be missed. A band starts with 5 to 9 images between its ends, and has springs of 1 eV/Å² and the improved tangent. FIRE moves it to 0.3 eV/Å or for 25 steps, and then, with its top image climbing and looser limits for the others, to 0.04 eV/Å or for 80 steps. A band that passes a resting place is split there. A top image that hasn't settled is then moved on its own, by BFGS. A hop is given up if its ends relax to other places, if over 0.12 eV/Å is left on its top image, or if an atom jumps over 2.2 Å between images. In a larger cell BFGS relaxes each form and saddle to 0.01 eV/Å or for 110 steps, with a saddle kept from moving along its unstable mode, or along its band if none is found. It counts as lost there if its fastest atom's distance to one of its 4 nearest neighbours changes by over 0.3 Å. Any band still running 120 minutes into the search is stopped, and so is any relaxation at 180 minutes.", "Fixed settings of the denser bands in PET-MAD: up to 12 hops that still have no saddle, and may decide the easiest path or the barrier that was asked for, get such bands from two starts, and keep the lower. Those have 7 to 35 images between their ends, whatever number the run has set, and springs of 5 eV/Å². FIRE moves them whole for up to 250 steps, and only then do their top images climb, by BFGS. They are given up 220 minutes into the search, and in this potential the search's other two limits on time are 180 minutes longer than usual.", "Fixed settings of DFT's correction of a hop: it takes up to 10 quasi-Newton steps, which start from the potential's force constants and move no atom over 0.2 Å. They end once the next is predicted to change the energy by under 0.02 eV, or 0.06 after the last that is allowed, and that change is added. A saddle whose first forces reach 0.15 eV/Å (rms) is also tested by a step off it, if any step is left.", "The remaining notes are on the crystal's structure and ground state.", "The gap in r²SCAN is typically 20 to 30% too narrow, by our tests."], "caution": "Some of these results are doubtful; see the notes after them.", "values": {"barrier_in_all_three_directions_eV": 0.68, "hops_calculated_in_DFT": [{"between": "form A and form C", "length_Å": 2.26, "direction": "along ⟨221⟩", "saddle_above_the_lowest_form_eV": 0.63}, {"between": "form B and form C", "length_Å": 2.31, "direction": "along ⟨221⟩", "saddle_above_the_lowest_form_eV": 0.67}, {"between": "form B and form C", "length_Å": 2.26, "direction": "along ⟨221⟩", "saddle_above_the_lowest_form_eV": 0.68}, {"between": "form C and form C", "atoms_move_by_Å": [2.3, 2.3], "saddle_above_the_lowest_form_eV": 0.81}, {"between": "form C and form C", "atoms_move_by_Å": [2.29, 2.29], "saddle_above_the_lowest_form_eV": 0.81}], "energy_above_the_lowest_form_eV": {"form A": 0.0, "form B": 0.1, "form C": 0.51}, "neighbours_of_the_moving_ion": {"at_the_limiting_saddle": "3 S at 2.31 Å and 2 Be at 3.18 to 3.66 Å", "nearest_other_atom_there": "Zn at 2.50 Å", "nearest_S_there_had_they_not_moved": "2.30 to 2.34 Å"}, "by_the_learned_potential_alone": {"barrier_in_all_three_directions_without_size_correction_eV": null, "energies_along_the_limiting_hop_without_size_correction_eV": [0.17, 0.33, 0.61, 0.72, 0.69, 0.53, 0.41], "limiting_hop_bows_by_Å": 0.0}}, "structure": {"cell": {"a": 5.262, "c": 10.485}, "sites": [["Zn", "2a", 0, 0, 0], ["Zn", "4d", 0, 0.5, 0.25], ["Be", "2b", 0, 0, 0.5], ["S", "8i", 0.2329, 0.2329, 0.382]], "relaxed_in": "r²SCAN", "starting_structure": "a calculated one from the Alexandria database"}, "ground_state": {"method": "r²SCAN", "program": "dft", "energy_above_hull_meV_per_atom": 12, "magnetic_order": "none"}, "notes_on_the_results": {"notes": ["As the potential relaxes it in this supercell, without DFT, the interstitial can rest in several forms. Form A is at (0.00, 0.50, 0.50), with 4 S at 2.29 Å, 2 Be at 2.73 Å and 4 Zn at 2.80 Å. Form B, which is 0.17 eV higher, is at (0.00, 0.00, 0.24), with 4 S at 2.32 Å, 1 Be at 2.80 Å and 5 Zn at 2.73 to 2.80 Å. Form C, which is 0.40 eV higher, is at (0.25, 0.25, 0.12), with 1 Be at 2.42 Å, 6 S at 2.53 to 2.75 Å and 3 Zn at 2.50 Å.", "The barrier isn't corrected for the strain between the defect and its periodic copies, which is often worth 0.1 eV. The potential's correction, from a cell of 320 atoms (19.7 Å), wasn't applied, since its energies shift there against each other by up to 0.27 eV, which is more than strain would explain, so the cell's size may matter more than usual. The potential's own barrier is about the same in both cells, at 0.77 and 0.80 eV.", "On the potential's interstitial and saddle, r²SCAN found forces of 0.12 eV/Å (rms). Relaxing them in r²SCAN moved atoms by up to 0.20 Å. That took 1 step for the interstitial and 1 step for the saddle.", "Of 7 candidate hops, the potential has a finished band for each. With no correction for the cell's size, it has the limiting hop's top at 0.72 eV. The lowest hops that this calculation left to the potential are one from form C to form C, in which 2 atoms move together, by 2.30 and 2.30 Å, with its top at 0.71 eV; one from form C to form C, in which 2 atoms move together, by 2.29 and 2.29 Å, at 0.83 eV.", "The easiest path, which crosses the crystal in the ab plane, takes 0.63 eV, by a calculation that rests partly on structures which only the potential relaxed.", "The potential's own barrier has no value, since the interstitial's forms shift against each other by 0.27 eV between supercells of 64 and 320 atoms. Taken as they stand, its energies give 0.77 eV in this supercell."]}, "run_times": {"this_property": ["The learned potential PET-MAD, relaxations and nudged elastic bands for an interstitial's hops, then single points of the smaller cell in PET-OMat (65 atoms, at least 7 paths, minima and saddles relaxed again with 321 atoms): 2.7 min on 16 vCPUs (AMD EPYC).", "The learned potential PET-MAD, finite-difference Hessian to precondition DFT's steps, 8 runs (65 atoms): 32 to 42 s each on 4 vCPUs (Intel Xeon), summing to 5.0 min.", "r²SCAN single point, 20 runs (65 atoms, 1 k-point, charged cell): 12 to 21 s each on 4 vCPUs (AMD EPYC), summing to 5.9 min.", "Together these used 87 vCPU-minutes."]}}